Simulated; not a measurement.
{"formula": "ZnS2", "space_group": "Pa-3", "property": "the gap and the moments in a hybrid functional", "method": {"name": "a hybrid functional, starting from the crystal as relaxed in r²SCAN", "program": "dft", "settings": {"hybrid": "r2SCAN0"}, "run_in": "r²SCAN0", "as_run": ["The DFT code calculated the crystal as relaxed in r²SCAN, with no atom moved, in r²SCAN0, which has 25% exact exchange at every range, with the rest of exchange and correlation from r²SCAN."], "in_general": "Bands and any moments are made self-consistent in the hybrid from the ground state's magnetic order, with atoms held and without spin–orbit coupling. The less a crystal screens, the more exact exchange it needs. In our tests against 125 nonmagnetic solids' measured gaps, HSE06 was mostly nearer where PBE0 gave under 5 eV, which averaged 0.5 too wide. PBE0 was nearer above. Beyond 6.5 eV both fell short. The DFT code gives the levels and the moments, and our own scripts find the band edges among them."}, "notes": ["The DFT code calculated the crystal as relaxed in r²SCAN, with no atom moved, in r²SCAN0, which has 25% exact exchange at every range, with the rest of exchange and correlation from r²SCAN."], "structure": {"cell": {"a": 5.949}, "sites": [["Zn", "4a", 0, 0, 0], ["S", "8c", 0.3994, 0.3994, 0.3994]], "relaxed_in": "r²SCAN", "starting_structure": "a calculated one from the Materials Project"}, "values": {"band_gap_by_r²SCAN0_in_eV": 3.46}, "notes_on_the_results": {"notes": ["Band gap (r²SCAN0): 3.46 eV, indirect, from Γ to a point near k = (0.23, 0.23, 0.23). The least direct gap is 3.76 eV, at Γ. r²SCAN's own gap is 1.81 eV, and its least direct gap is 2.01 eV. Here k is in the reciprocal axes of the conventional cell."]}, "run_times": {"this_calculation": ["r²SCAN0 single point with band energies (12 atoms, 54 k-points, bands at 3 k-points): 35 s on 16 vCPUs (Intel Xeon)."]}}